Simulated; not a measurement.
{"formula": "Cs4Fe2O5", "space_group": "C2/c", "property": "refractive index and optical absorption", "method": {"name": "r²SCAN+U by independent particles, moved to HSE06's gap, without excitons, local fields, phonons or spin–orbit coupling", "program": "dft", "known_error": "We have no test on magnets, and in our tests on 54 other crystals with direct gaps over 1.2 eV, it missed the refractive index measured below the gap by 3% on average."}, "notes": ["In a magnet one shift for all transitions is crude, and those within an ion's own shell, which colour many such crystals, are missing.", "The onsets share the error of HSE06's gap. In our tests on 44 magnetic insulators of 3d metals, HSE06 missed the measured gap, mostly an edge of absorption, by 0.7 eV on average, and was usually too wide.", "The remaining notes are on the crystal's structure and ground state.", "In our tests on oxides, the gap in r²SCAN with a U missed measured ones by 0.5 eV on average, and was about as often too wide as too narrow.", "r²SCAN+U can choose the wrong magnetic order, or give one to a crystal that really has none."], "caution": "The crystal's structure or ground state is in some doubt; see the notes after the results.", "values": {"refractive_index_at_long_wavelengths": 1.83, "electronic_permittivity": 3.35, "refractive_index_at_589_nm": 1.88, "refractive_index_at_589_nm_by_polarisation": {"at 34° from a": 1.8, "along b": 1.91, "at 52° from c": 1.92}, "birefringence_at_long_wavelengths": 0.098, "birefringence_at_589_nm": 0.117, "abbe_number": 23, "onset_of_direct_absorption_at_1_per_μm_eV": 4.04, "onset_above_band_gap_eV": 0.15, "onset_of_direct_absorption_at_10_per_μm_eV": 4.24, "direct_absorption_at_589_nm_per_μm": 0, "efficiency_of_an_ideal_solar_cell_0.5_μm_thick_by_direct_absorption_percent": 0.0}, "structure": {"cell": {"a": 7.454, "b": 18.169, "c": 7.689, "beta": 107.13}, "sites": [["Cs", "4e", 0, 0.0183, 0.25], ["Cs", "4e", 0, 0.4661, 0.25], ["Cs", "8f", 0.1542, 0.3214, 0.614], ["Fe", "8f", 0.1487, 0.1585, 0.9006], ["O", "4c", 0.25, 0.25, 0], ["O", "8f", 0.1204, 0.1526, 0.6422], ["O", "8f", 0.2224, 0.4186, 0.9682]], "relaxed_in": "r²SCAN+U (U = 2.5 eV on Fe)", "starting_structure": "a calculated one from the Materials Project"}, "ground_state": {"method": "r²SCAN+U", "program": "dft", "energy_above_hull_meV_per_atom": 0, "magnetic_order": "antiferromagnetic"}, "notes_on_the_results": {"notes": ["Every transition is moved up by 0.92 eV, which makes the least direct gap 3.92 eV, as in HSE06. The band gap in HSE06 is 3.89 eV, and without phonons nothing is absorbed between the two.", "The transition across r²SCAN+U's least direct gap, at Γ, is weak: its Kane energy 2|p|²/m is 0.14 eV, as a mean over polarisations. The first transition at that point whose mean Kane energy is 1 eV or more lies 2.65 eV higher.", "Some polarisation reaches 1 per μm at 3.96 eV, and at 4.15 eV all of them do, a spread of 0.19 eV. The first polarisation lies at 51° from a and the last at 35° from a, 86° apart.", "Up to 11 eV, the mean ε₂, smoothed, has peaks of 2.7 at 5.1 eV, 3.3 at 6.6 eV and 3.3 at 7.2 eV.", "The remaining notes are on the crystal's structure and ground state.", "Learned potentials relaxed some other structures of this formula and put them higher, and DFT didn't calculate them, so one may still be lower."]}, "run_times": {"this_property": ["HSE06 single point with band energies (22 atoms, 20 k-points, bands at 4 k-points, spin-polarised): 2.4 min on 16 vCPUs (AMD EPYC).", "r²SCAN+U single point with independent-particle optics, 2 runs (22 atoms, 80 k-points, spin-polarised): 2.0 min (1 k-point for the optics, 62 empty bands) and 41 min (113 empty bands) on 16 vCPUs (AMD EPYC).", "Together these used 12 vCPU-hours."]}}